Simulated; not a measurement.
{"formula": "Ti2ZnAl3", "space_group": "Cmmm", "property": "optical response and colour of a metal", "method": {"name": "r²SCAN", "program": "dft", "known_error": "In our tests on 21 metals, its reflectance near 633 nm missed the measured one by 4 percentage points in the median, but by 19 to 28 in copper, TiN and AuAl₂, and in an earlier test by 38 in VN."}, "notes": ["The spectrum is that of independent particles, without local fields or spin–orbit coupling. The free electrons' damping isn't calculated, but taken as 0.1 eV. The transitions between bands are smeared by 0.1 eV, and their lifetimes, which would smooth peaks and dips, are left out.", "A reflectance is a flat surface's at normal incidence, and the colour is that of its mirror reflection in daylight. They and ε are means over polarisations. The film is free-standing and has that mean ε, and the sunlight is AM1.5G. The sphere is far smaller than the wavelength, and a value for a range is a mean over photon energy.", "The lowest plasmon is taken as the first energy at which ε₁ rises through zero with an ε₂ under 2, or under 5 if that zero is sharp. The strongest peak of energy loss can lie far higher. Over 8 eV ε₁ often grazes zero, so the plasmon can be many eV wide, and another zero could have counted. Its energy hasn't been tested against measurement."], "structure": {"cell": {"a": 3.898, "b": 12.113, "c": 3.931}, "sites": [["Ti", "4i", 0, 0.3408, 0], ["Zn", "2a", 0, 0, 0], ["Al", "2c", 0.5, 0, 0.5], ["Al", "4j", 0, 0.171, 0.5]], "relaxed_in": "r²SCAN", "starting_structure": "a calculated one, made by putting other elements into a structure from the Materials Project or the Crystallography Open Database and relaxing it with the learned potential PET-OMat"}, "values": {"unscreened_plasma_energy_of_free_electrons_eV": 3.97, "least_unscreened_plasma_energy_over_polarisations_eV": 3.53, "polarisation_of_plasmon_and_onset": "along a", "lowest_plasmon_eV": 16.28, "interband_onset_eV": null, "reflectance_percent": {"450 nm": 47, "550 nm": 55, "633 nm": 56, "650 nm": 56}, "permittivity_at_633_nm": {"ε1": -1.7, "ε2": 22}, "interband_ε2": {"0.5 eV": 41, "0.75 eV": 36, "1 eV": 35, "1.25 eV": 29, "1.5 eV": 24, "2 eV": 21, "3 eV": 12, "5 eV": 16}, "plasmonic_quality_−ε1/ε2_at_633_nm": 0.08, "colour_CIELAB": {"L*": 79, "a*": -2, "b*": 7, "C*": 7}, "sunlight_absorbed_by_an_opaque_piece_percent": 44, "daylight_through_a_10_nm_film_percent": 24, "width_of_hyperbolic_range_eV": 0.0, "absorption_of_a_small_sphere_in_water_um2_per_um3": {"400 to 700 nm": 16, "700 to 1350 nm": 5.1}, "mean_interband_ε2_from_800_to_2500_nm": 32}, "ground_state": {"method": "r²SCAN", "program": "dft", "energy_above_hull_meV_per_atom": 0, "magnetic_order": "none"}, "notes_on_the_results": {"notes": ["The free electrons' plasma energy is 3.97 eV (4.6 along a, 3.7 along b and 3.5 along c). The plasmon is given for light polarised along a, where the crystal conducts best. That polarisation's ε₁ first rises through zero at 1.33 eV, but with an ε₂ of 24 that is too damped to count as a plasmon. The lowest zero that is sharp, or has little loss, is the plasmon at 16.28 eV.", "Up to 8 eV, the mean ε₂ of the transitions between bands has a local peak of 17 at 5.2 eV. For light polarised along a, the ε₂ of the transitions between bands is already over 1 at 0.3 eV, the lowest energy that is looked at, so no onset is given. A clear window, in which it stays under 1 just above the plasmon, is looked for only where the plasmon lies under 5 eV.", "At 633 nm, by axis, ε is −5.0 + 23i along a, −5.3 + 27i along b and 5.3 + 16i along c. Depending on the polarisation, it reflects 60% along a, 62% along b and 46% along c, a contrast of 16 points.", "The absorption of a small sphere of it in water has no strong, clear peak between 0.5 and 5 eV. The sphere's plasmon needs ε₁ near −3.5 and a small ε₂.", "From 1.77 eV to 3.03 eV, ε₁ is negative for one polarisation and positive for another, and that is the widest of several such stretches. But to count as hyperbolic it has to be larger in size than ε₂ in both, and no such range is 0.05 eV wide. Within that stretch it comes nearest at 2.19 eV, where ε is −2.4 + 17i along a, −7.3 + 19i along b and 7.7 + 20i along c."]}, "run_times": {"this_property": ["r²SCAN single point with independent-particle optics (6 atoms, 648 k-points, 324-point k-mesh for the optics, 63 bands, k·p interpolation between the k-points): 35 s on 4 vCPUs (AMD EPYC)."]}}